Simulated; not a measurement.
{"formula": "NpBr3", "space_group": "P6_3/m", "property": "Bader charges", "method": {"name": "r²SCAN+U (U = 1 eV on Np), with Bader's analysis of the density", "program": "our DFT code", "known_error": "In our tests on over 100 crystals, our DFT code's and VASP's mean charges of an element differed by 0.01 e in the median, and by about 0.3 e at most, in perchlorates, where our DFT code's match a calculation with all the electrons."}, "notes": ["A Bader charge is not an oxidation state: in a salt it's usually smaller, and in an alloy it also counts how the atoms share the space.", "Our own script averages the atoms' charges, and gives any maximum of the density on a bond between two like atoms of a non-metal or metalloid to those atoms.", "The values leave out spin–orbit coupling.", "The remaining notes are on the crystal's structure and ground state.", "The ground state's moments on neptunium are the spins alone, without the orbital moments that spin–orbit coupling brings. The real moments on neptunium, and their order, may be quite different, or they may vanish.", "With spin–orbit coupling a gap in r²SCAN+U is usually too narrow, so it needn't be nearer the real one than the gap without.", "r²SCAN+U can choose the wrong magnetic order, or give one to a crystal that really has none."], "caution": "The crystal's structure or ground state is in some doubt; see the notes after the results.", "values": {"mean_charges_e": {"Np": 2.01, "Br": -0.67}, "mean_basin_volumes_Å3": {"Np": 21.2, "Br": 32.4}}, "structure": {"cell": {"a": 8.017, "c": 4.43}, "sites": [["Np", "2c", "1/3", "2/3", 0.25], ["Br", "6h", 0.3881, 0.0866, 0.25]], "relaxed_in": "r²SCAN+U (U = 1 eV on Np)", "starting_structure": "a measured one from the Crystallography Open Database"}, "ground_state": {"method": "r²SCAN+U", "program": "our DFT code", "energy_above_hull_meV_per_atom": 0, "magnetic_order": "ferromagnetic"}, "notes_on_the_results": {"notes": ["The basins leave out 4% of the cell, where the density is under 0.001 electrons per bohr³.", "The remaining notes are on the crystal's structure and ground state.", "An order of the f orbitals shifts atoms by up to 0.02 Å, which is averaged out in the structure that is given."]}, "run_times": {"this_property": ["Our DFT code, r²SCAN+U single point with Bader charges (8 atoms, 324 k-points, spin-polarised): 2.3 min on 4 vCPUs (AMD EPYC)."]}}